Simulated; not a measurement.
{"formula": "ZrCuInGa", "space_group": "Pmmm", "property": "plasma frequency and Fermi velocity", "method": {"name": "r²SCAN", "program": "The DFT code and BoltzTraP2 26.3.1", "known_error": "In our tests on 28 metals, its plasma frequencies missed the measured ones by 13% in the median and were mostly too high, most of all in the magnets Fe and FeSn, at 1.7 and 2.6 times the measured."}, "notes": ["BoltzTraP2 interpolated the bands from 468 irreducible k-points. The sums over the Fermi surface are at 300 K, without spin–orbit coupling. The plasma frequency is Drude's, unscreened. All electrons are taken to have one mean free path λ, which isn't calculated. Correlations that make electrons heavier are left out."], "values": {"plasma_frequency_eV": 4.79, "rms_fermi_velocity_1e5_m_per_s": 7.13, "resistivity_times_mean_free_path_1e-16_ohm_m2": 16.3, "lowest_plasma_frequency_eV": 3.95, "highest_plasma_frequency_eV": 5.23, "resistivity_times_mean_free_path_along_best_axis_1e-16_ohm_m2": 14.0, "resistivity_times_mean_free_path_along_worst_axis_1e-16_ohm_m2": 24.1}, "structure": {"cell": {"a": 3.996, "b": 4.088, "c": 4.327}, "sites": [["Zr", "1a", 0, 0, 0], ["Cu", "1d", 0.5, 0, 0.5], ["In", "1g", 0, 0.5, 0.5], ["Ga", "1f", 0.5, 0.5, 0]], "relaxed_in": "r²SCAN", "starting_structure": "a calculated one from the Alexandria database"}, "ground_state": {"method": "r²SCAN", "program": "dft", "energy_above_hull_meV_per_atom": 61, "magnetic_order": "none"}, "notes_on_the_results": {"notes": ["The plasma frequency is 5.23 eV along a, 5.10 along b and 3.95 along c, with a root mean square of 4.79. On their own k-mesh, these sums have 0.31 states per eV and atom at the Fermi level.", "The resistivity times λ is 14.0 × 10⁻¹⁶ Ω m² along a, 14.1 along b and 24.1 along c, with a harmonic mean of 16.3."]}, "run_times": {"this_property": ["r²SCAN single point with band energies, 3 runs (4 atoms, 588 k-points): from 10 s (bands at 189 k-points) to 12 s (bands at 468 k-points) on 4 vCPUs (AMD EPYC), summing to 33 s.", "BoltzTraP2, band interpolation and Boltzmann transport, 2 runs (4 atoms, 3 bands): 6 s (189 irreducible k-points) and 8 s (468 irreducible k-points) on 4 vCPUs (AMD EPYC).", "Together these used 3.1 vCPU-minutes."]}}